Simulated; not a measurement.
{"step": "SiH3N(CH3)2* → SiH2N(CH3)2* + H*", "covered_by": "tmm*, 2 in the cell, or 2.1 a nm²", "abbreviations": {"tmm": "trimethylenemethane, C4H6"}, "face": "CsCl-type RuSi(110)", "about": "Part of a network of reactions for the thermal atomic layer deposition of RuSi on itself. The slab was cut from the crystal at rev-vdW-DF2's lattice (a = 2.931 Å), and is 6.3 Å thick, with its lowest 50% of atoms held and Ru and Si outermost. In rev-vdW-DF2 it had the lowest surface energy of 8 endings of 5 low-index faces that aren't polar, each in its smallest cell, at chemical potentials midway between those of the film's equilibria with its two neighbouring solids. In rev-vdW-DF2's tests of this slab with Cl, CO and an adatom, a finer k-mesh than the energies' moved an energy of adsorption by up to 0.03 eV (1.5%), a wider cell (where the site was the same) by 0.02 eV (1.1%), and more held layers by 0.04 eV (2.2%), where the percentages are of those energies' mean size. The film is taken to be this form of the crystal, though it may grow in another, or be amorphous.", "method": "Plane-wave PAW DFT in our DFT code. rev-vdW-DF2 made the structures and vibrations, from starts that learned potentials proposed, and r²SCAN+rVV10, optB88-vdW and RPBE are single points on those structures. optB88-vdW is close kin to rev-vdW-DF2, so their agreement shows little. RPBE has no dispersion, so it binds large fragments too weakly, to the slab and to each other. A star marks what is adsorbed. Energies are electronic, with no zero-point energy unless they say so. PET-MAD ran with D3 dispersion. The slab is Ru32Si32, with its lowest 32 atoms held, in a cell of 0.97 nm² by 25 Å, with a dipole correction. Its k-mesh is 2×2 shifted for structures and 3×3 for energies, which are extrapolated from a Gaussian smearing of 0.2 eV. Each energy had a search for lower electronic states. rev-vdW-DF2's also tested for a magnet, and the other methods have spin only where it found one. In a bond or a structure the slab's atoms are marked (s) and the layer's (l), and z is from the slab's highest atom under the layer alone. Atoms count as bonded within 1.22 times the sum of their covalent radii plus 0.1 Å, and hollows of different stacking aren't told apart. Wavenumbers are with the slab held still, so by the reduced mass the stretch of a bond to one of its atoms is too low, by up to about half where that atom is much the lighter. The layer is held still too, so the stretch of a heavy atom's bond to one of its light atoms can be several times too low. The layer's copies are spectators, and whatever the equation names is added to them. Every structure has that same count, which stay whole on the slab but are arranged anew, and its energy is taken against the layer alone, as its own search arranged it, which needn't be the lowest way. What is added can squeeze the spectators into the rest of a small cell, which can cost more than on a wide face at this coverage. Only a metal atom that is added, bare or in a complex, may bond to spectators, and not if one of its ligands is their like. Any other bond to one counts as another species, and so as another step. Whether such a layer would form, or last at a process's temperature, isn't tested here. Each reactant and product is at its lowest found, in a cell of its own with the whole layer. But SiH3N(CH3)2* was sought by landing the free molecule, so a lower form may lie behind a barrier. A path may pass through such a form, and the values still count from the given one.", "the_layer_alone_in_rev-vdW-DF2": {"copies_by_their_bonds": {"C to 1 Ru (×2); C to 1 Si": 2}}, "search": "The learned potential PET-MAD began 18 scans and 40 guesses with the bonds half made, tried tops in 80 further arrangements of the spectators, and refined the lowest. DFT tried 2 of its lowest paths, and a lower one may exist. Moves between sites, of the spectators too, are taken to be faster than the step.", "known_errors": ["Against 15 barriers of small molecules on Ru, Rh, Ir and NiAl, derived from measurements (three are those of functionals that match molecular beams, one of them RPBE), the mean absolute error was 0.41 eV (46% of the mean size) in rev-vdW-DF2, 0.50 (55%) in r²SCAN+rVV10, 0.35 (39%) in optB88-vdW and 0.16 (18%) in RPBE. On average rev-vdW-DF2 put the 7 from the gas 0.56 eV (77%) too low, the 5 splittings on the surface 0.29 eV (31%) too low and the 3 recombinations 0.28 eV (22%) too high. In rev-vdW-DF2, 29 differences between them of over 0.2 eV (0.87 on average) were 58% off, and 86% had the right sign. So rev-vdW-DF2 missed our pass mark (0.2 eV and 25%, with differences under 50% off and 85% right in sign). RPBE met it. Trends between faces are barely tested. No measured case had a halogen, a precursor or a large ligand, or was on Mo or a silicide.", "That check is of clean faces. Among spectators only two values were checked, water's binding among O on Ru and CO's barrier to burning among O on Rh (with 0.44 of a layer, against the measured 0.5), and the mean absolute error was 0.18 eV (20% of the mean size) in rev-vdW-DF2, 0.33 (37%) in r²SCAN+rVV10, 0.18 (21%) in optB88-vdW and 0.27 (30%) in RPBE. These are too few for a pass.", "A lower arrangement may exist. A fragment that is no step's reactant has seldom had such a start.", "Of 161 random states and tops on covered faces, a search twice as long from another seed found one lower by over 0.1 eV for 29 (18%), by 1.12 eV at most, and only a higher one for 25. It found one for 1 of the 2 that had none.", "In 14 random cases with no spin in the narrower cells, VASP's r²SCAN+rVV10 gave the saddles' heights over their two ends within 0.008 eV of this program's on average (1.0% of their mean size), and 0.04 eV at worst."], "outcome": "The top is a saddle that was converged on DFT's forces, with a negative curvature along its mode. DFT relaxations from its two sides gave the structures before and after it. Those could stop at 0.05 eV/Å, so either may be a shelf and no true minimum.", "top_above_the_reactants_eV": {"covered": {"rev-vdW-DF2": 0.34, "r²SCAN+rVV10": 0.43, "optB88-vdW": 0.32, "RPBE": 0.38, "range": "0.11 eV, 30% of their mean size (0.11 eV without RPBE)"}, "clean": {"rev-vdW-DF2": 0.13, "r²SCAN+rVV10": 0.17, "optB88-vdW": 0.11, "RPBE": 0.16}}, "top_above_the_free_molecule_eV": {"covered": {"rev-vdW-DF2": -1.51, "r²SCAN+rVV10": -1.62, "optB88-vdW": -1.42, "RPBE": -0.26, "range": "1.36 eV, 113% of their mean size (0.20 eV without RPBE)", "signs": "agree"}, "clean": {"rev-vdW-DF2": -1.97, "r²SCAN+rVV10": -2.15, "optB88-vdW": -1.83, "RPBE": -0.73}}, "rise_of_the_top_from_the_clean_face_eV": {"rev-vdW-DF2": 0.47, "r²SCAN+rVV10": 0.54, "optB88-vdW": 0.41, "RPBE": 0.47, "range": "0.13 eV, 28% of their mean size (0.13 eV without RPBE)", "signs": "agree"}, "entrance": "PET-MAD pressed the molecule through the layer onto the slab and lifted it off in several ways, and DFT relaxed only the highest point of the lowest one or two, with the height of its centre held and springs that keep its bonds from stretching far, which can raise it. A point whose layer then moved by over 0.8 Å is passed over, so the easiest way in may be lower. It lay 3.1 Å from the slab, and at -0.40 eV against the free molecule in rev-vdW-DF2. So no clear barrier over the gas was seen, but the potential may hide one further in. The layer moved by up to 0.6 Å in that relaxation, so a point further in may lie higher.", "rates": {"about": "By transition-state theory, at kT/h over the highest in free energy of the top and the two sides, with no tunnelling, diffusion or count of equivalent paths. Where two fragments meet, a constant is per site, and is to be multiplied by both coverages. The adsorbate's atoms vibrate harmonically on a rigid slab, with imaginary modes and those under 50 cm⁻¹ raised to that, which understates the entropy of what is loosely bound. They leave out the layer's own vibrations and the entropy of its arrangements. The products apart have no energy here, so no rise to them is counted.", "°C": [200, 300, 400], "forward": {"rev-vdW-DF2_zero_point_change_to_the_top_eV": -0.07, "rev-vdW-DF2_prefactor_over_the_top_at_300_°C_per_s": "1.6e+13", "log10_rate_constant_per_s": {"rev-vdW-DF2": [10.2, 10.8, 11.2], "r²SCAN+rVV10": [9.3, 10.0, 10.6], "optB88-vdW": [10.5, 11.1, 11.4], "RPBE": [9.9, 10.5, 11.0], "range": [1.2, 1.1, 0.8], "range_without_RPBE": [1.2, 1.1, 0.8]}}, "from_the_gas": {"about": "Of an ideal gas that is trapped at every collision, and then either leaves or takes this step, on 15 sites a nm². It assumes a free way to where the path begins, which may be a ready hole in the layer, so the real chance may be orders of magnitude lower.", "collisions_per_site_and_s_at_10_Pa": [9300.0, 8500.0, 7800.0], "log10_chance_per_collision_if_the_way_in_is_free": {"rev-vdW-DF2": [0.0, 0.0, 0.0], "r²SCAN+rVV10": [0.0, 0.0, 0.0], "optB88-vdW": [0.0, 0.0, 0.0], "RPBE": [-1.8, -2.3, -2.6], "range": [1.8, 2.3, 2.6], "range_without_RPBE": [0.0, 0.0, 0.0]}}}, "in_rev-vdW-DF2": {"apart": {"SiH3N(CH3)2*": "Si to 2 Ru and 1 Si; H to 1 Ru (×2)", "H*": "H to 1 Ru"}, "along_the_path": {"before": {"eV_against_the_top_on_the_structures_mesh": -0.33, "parting_Si10–H12_Å": 1.84, "bonded": "Si to 2 Ru and 1 Si; H to 1 Ru (×2)"}, "top": {"eV_against_the_top_on_the_structures_mesh": 0.0, "parting_Si10–H12_Å": 3.27, "bonded": "Si to 2 Ru and 1 Si; H to 1 Ru (×2)"}, "after": {"eV_against_the_top_on_the_structures_mesh": -0.27, "parting_Si10–H12_Å": 4.11, "bonded": "Si to 2 Ru and 1 Si; H to 1 Ru (×2)"}}, "at_the_top": {"bonds_to_the_slab_Å": {"Si10–Ru(s)": [2.38, 2.49], "Si10–Si(s)": [2.87], "H12–Ru(s)": [1.7], "H13–Ru(s)": [1.71]}, "own_bonds_Å": {"C1–N5": 1.46, "N5–C6": 1.46, "N5–Si10": 1.77, "Si10–H11": 1.52, "Si10–H13": 1.76}, "bader_charge_e": -0.07, "bader_charges_e": {"C1": 0.32, "N5": -1.38, "C6": 0.33, "Si10": 1.94}, "work_function_eV": {"the_layer_alone": 4.26, "with_it": 3.95}, "wavenumbers_cm-1": "514i 57 93 112 147 175 191 248 275 299 310 347 393 427 626 646 840 930 964 1040 1076 1124 1127 1226 1384 1409 1423 1435 1442 1459 1543 1669 2011 2835 2839 2927 2930 2981 2985", "to_the_nearest_spectators_Å": ["H11–H(l) 2.09", "N5–H(l) 2.44"], "structure_Å": "C1 0.00 0.00 3.66; H2 0.48 0.69 2.94; H3 -0.66 0.60 4.32; H4 0.79 -0.45 4.29; N5 -0.72 -1.05 2.94; C6 -1.33 -1.99 3.88; H7 -0.55 -2.45 4.51; H8 -2.07 -1.51 4.55; H9 -1.84 -2.81 3.33; Si10 -1.80 -0.41 1.68; H11 -2.86 0.29 2.51; H12 0.14 2.12 0.93; H13 -2.73 -1.88 1.47; Si(s) -3.42 0.69 -0.42; Ru(s) -2.58 -1.79 -0.23; Ru(s) -0.93 0.60 -0.29; Ru(s) 0.74 2.92 -0.45; H(l) -4.93 0.26 2.24; H(l) 1.59 -1.29 2.22"}}, "doubts": ["Some of these results are doubtful; see the notes after them."], "notes_on_the_results": {"doubts": ["In rev-vdW-DF2 1 of 6 starts of SiH3N(CH3)2* didn't stay as they were. The lowest of those became SiH2N(CH3)2* + H*, 0.69 eV above the given state, which may be short-lived.", "On PET-MAD 9 of 56 starts of SiH3N(CH3)2* broke up, so it may split where it reaches the slab, as most of those starts put it in a ready hole in the layer. Its state is only the lowest that stayed whole.", "On PET-MAD 52 of 112 starts of SiH3N(CH3)2* on the clean face broke up, so it may split as it lands. Its state is only the lowest that stayed whole."]}, "run_times": ["a search for a fragment's layers with the learned potential PET-MAD (124 atoms): 1,858 s on 16 vCPUs (AMD EPYC).", "anneals by molecular dynamics, and relaxations with a learned potential, and not DFT (84 atoms): 142 s on one shared H100.", "relaxations with a learned potential, and not DFT (84 atoms): 1 s on one shared H100.", "rev-vdW-DF2 relaxation of a slab in our DFT code, 5 runs (84 atoms): 55 to 119 s each on 16 vCPUs (AMD EPYC).", "rev-vdW-DF2 single point on a slab in our DFT code, with a search for lower electronic states, 3 runs (84 to 97 atoms): 30 to 270 s each on 16 vCPUs (AMD EPYC, Intel Xeon).", "a search for a fragment's poses with the learned potential PET-MAD (77 atoms): 728 s on 16 vCPUs (AMD EPYC).", "a search for a step's saddles with the learned potential PET-MAD, 2 runs (77 to 97 atoms): 771 to 1,598 s each on 16 vCPUs (AMD EPYC).", "a search for a fragment's poses among spectators with the learned potential PET-MAD (97 atoms): 637 s on 16 vCPUs (AMD EPYC).", "rev-vdW-DF2 search for a saddle and its ends in our DFT code, with the learned potential PET-MAD choosing the steps (97 atoms): 1,221 s on 16 vCPUs (AMD EPYC).", "r²SCAN+rVV10 single point on a slab in our DFT code, with a search for lower electronic states, 2 runs (84 to 97 atoms): 154 to 198 s each on 16 vCPUs (AMD EPYC, Intel Xeon).", "optB88-vdW single point on a slab in our DFT code, with a search for lower electronic states, 2 runs (84 to 97 atoms): 45 to 100 s each on 16 vCPUs (AMD EPYC, Intel Xeon).", "RPBE single point on a slab in our DFT code, with a search for lower electronic states, 2 runs (84 to 97 atoms): 33 to 41 s each on 16 vCPUs (AMD EPYC).", "rev-vdW-DF2 force constants of an adsorbate by finite differences in our DFT code, 3 runs (97 atoms): 396 to 519 s each on 16 vCPUs (AMD EPYC)."]}